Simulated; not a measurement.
{"title": "H₂O breaking the Si–Si back bond of (*GeH)(*Si)₂Si(OH), on Si₀.₅Ge₀.₅(100)-(2×1), with one H on each dimer atom, at site 6", "sort": "cleavage of a back bond", "process": "chemical etching, by neutral molecules or atoms in a vacuum, with no ions, light or solvent", "equation": "(*GeH)(*Si)₂Si(OH) + H₂O(g) → (*GeH)(*Si)Si(OH)₂ + *SiH", "notation": "A star marks an atom that is bound to the rest of the solid, a dot a dangling bond, and (g) one molecule or atom in the gas.", "surface": "Si₀.₅Ge₀.₅(100)-(2×1), with one H on each dimer atom. On the reacting Si atom, OH took the place of H.", "molecules": ["H₂O, water"], "series": [{"series": "A molecule breaks one of a surface atom's bonds (the etchant: H₂O; the surface: Si₀.₅Ge₀.₅(100)-(2×1), with one H on each dimer atom; the site: 6; the bond: to *Si (a back bond); the atom's end groups: (OH); the atom's bonds to the solid: 3)", "what_changes": "the proton's relay", "here": "none"}, {"series": "A molecule breaks one of a surface atom's bonds (the etchant: H₂O; the proton's relay: none; the surface: Si₀.₅Ge₀.₅(100)-(2×1), with one H on each dimer atom; the site: 6; the atom's end groups: (OH); the atom's bonds to the solid: 3; the kind of bond: one to the solid)", "what_changes": "the bond", "here": "to *Si (a back bond)"}, {"series": "A molecule breaks one of a surface atom's bonds (the etchant: H₂O; the proton's relay: none; the surface: Si₀.₅Ge₀.₅(100)-(2×1), with one H on each dimer atom; the site: 6; the bond: to *Si (a back bond); the atom's bonds to the solid: 3)", "what_changes": "the atom's end groups", "here": "(OH)"}, {"series": "A molecule breaks one of a surface atom's bonds (the etchant: H₂O; the proton's relay: none; the atom's end groups: (OH); the atom's bonds to the solid: 3; the kind of bond: one to the solid)", "what_changes": "the surface and its site, and where an atom has unlike bonds the one that breaks", "here": "Si₀.₅Ge₀.₅(100)-(2×1), with one H on each dimer atom; site 6; (*GeH)(*Si)₂Si(OH); bond to *Si (a back bond)"}, {"series": "A molecule breaks one of a surface atom's bonds (the etchant: H₂O; the proton's relay: none; the surface: Si₀.₅Ge₀.₅(100)-(2×1), with one H on each dimer atom; the site: 6; the atom's end groups at first: (OH); the kind of bond: one to the solid; the earlier steps' gas: H₂O)", "what_changes": "the number of earlier steps on that atom, and where an atom has unlike bonds the one that breaks", "here": "0, (*GeH)(*Si)₂Si(OH), bond to *Si (a back bond)"}], "method": {"slab": "The slab was cut from the bulk crystal, with 7 atomic layers and an H-capped back. The lowest 2 layers and their H are held. For this record DFT relaxed all but the 32 held atoms of the slab's 81 (Ge₂₈Si₂₈H₂₄O), in a periodic cell of 11.07 by 11.07 Å at 90° (1.22 nm²) that is 25 Å high. The cell's sides and the held atoms' places were set beforehand, with our DFT code, another plane-wave PAW code.", "dft": "Plane-wave PAW DFT in VASP 6.6.1, with a cutoff of 500 eV, a 2×2 mesh of k-points shifted from Γ by 0.5 and 0.5 of a step, Gaussian smearing of 0.01 eV and a dipole correction. Each gas is one molecule in a box, at the same cutoff. The PAW datasets are VASP's Ge_GW, H_GW, O_GW_new and Si, whose projectors are applied in real space on slabs. Structures were converged on r²SCAN+rVV10's own forces, to 0.03 eV/Å unless a doubt says otherwise, by our optimiser, in which a learned potential only chooses the next point. Each energy is then a single point from a fresh start, with its total moment held at a whole number. Where a closed shell on a slab had orbitals that polarise easily, or a narrow gap, a start with opposed moments was tried too, and a triplet if that won, if the gap was narrow or, in r²SCAN+rVV10, if one atom had filled and empty levels close together. A molecule with a small gap was tried at other total moments. Other methods began from r²SCAN+rVV10's moments, and on a slab kept an open shell's total. The lowest state is given, and that search can miss a lower one. The values in HSE06-D3(BJ), rev-vdW-DF2 and RPBE are such single points on r²SCAN+rVV10's structures, and not those methods' own minima or saddles. RPBE has no dispersion term, so can put a state that dispersion binds, as it does a large adsorbed molecule, far too high. Short launches in RPBE start each run, seed its spins, and print the charges of r²SCAN+rVV10's orbitals, which they then hold still. Their energies and forces, of which VASP can warn, aren't used. HSE06's exact exchange is on VASP's coarser grid (PRECFOCK = Fast), which by an estimate puts about 1% of such cases off by 0.02 to 0.05 eV, or over 10% of a small value.", "search": "Paths were searched with the potential PET-MAD (PET-MAD-S 1.6, learned from r²SCAN without spin), with D3(BJ) added. From 2 choices of reacting atoms it relaxed 110 poses with the bonds half made, tried to climb from 16 of them to saddles, and drove the bonds from 10 other starts, and found 24 paths, repeats included. 5 of the lowest paths were then tried in DFT. The record gives one that runs downhill from the gas if there is one, and otherwise the lowest, preferring those without side reactions. Each saddle has a negative curvature in DFT, and was followed down on both sides. A lower path, or another reaction altogether, may exist. Any barrier between the gas and the path's start wasn't searched for in DFT. Beside those counts, a second search from 33 new starts, with another learned potential, offered DFT two further paths. The lowest product was also sought by a second search, from new starts.", "clusters": "A value “on a cluster” is the slab's in HSE06-D3(BJ), plus the named method's less HSE06-D3(BJ)'s on H18Ge2O2Si7, which is cut from each structure around the reacting atoms, with H on its 12 cut bonds. A gas is its own cluster. Those runs are PySCF's, all-electron and scalar-relativistic (X2C), with density fitting and no counterpoise correction. The functionals are in x2c-TZVPPall with added diffuse functions, and the VV10 and rVV10 terms are evaluated on densities that were converged without them. Whatever the cluster leaves out, such as most of a molecule's binding by dispersion, stays the hybrid's. As a test of the cut, the change from r²SCAN+rVV10 to HSE06-D3(BJ) in the barrier differs by 0.03 eV between cluster and slab, or 2% of that value. In six steps of deposition, ωB97M-V's values on a cluster lay a mean 0.07 eV (6%) from its values on the whole slab in our DFT code, mostly binding more, and 0.19 eV (25%) for one adsorption.", "zero_point_terms": "They are harmonic, from the vibrations of 14 atoms at and around the reacting bonds, with all the others held. DFT's are from central differences of 0.03 Å, which soften the turning of an X–H, so that a free H₂'s or HF's reads up to about 200i cm⁻¹. "}, "known_errors": ["Where 17 saddles from the same search were set against experiments, mostly for small molecules on silicon and metals, r²SCAN+rVV10's energy from the gas was off by 0.38 eV on average (70% of their mean size), and too low in 16. Against seven measured activation energies of eliminations from silanes, halodisilanes and germanes in the gas, r²SCAN+rVV10 with zero-point terms was off by 0.18 eV on average (8%), and missed our mark on the changes between like reactions (0.28 eV off, or about 100% of their mean size). On those molecules ωB97M-V (7%) and CCSD(T) (5%) met our marks. The highest step of one atom's removal didn't predict the measured activation energies of eight whole etches of Si and SiO₂, and missed our mark. Three of those, all by halogens or their atoms, had a stage for which no path to a stable product was found, and the other five were off by 0.8 eV on average (about 80%). These checks, and any counts of repeated searches, are from calculations in our DFT code, another code. The quickest 26 of 28 steps that were searched afresh in both codes had the same sort of outcome, though in one a search found only a part of the path. Their r²SCAN+rVV10 barriers and other energies differed by a mean 0.018 eV (under 2%), and by at most 0.05 eV but for two reaction energies (0.13 and 0.28 eV), whose searches probably found different products. The other 2 weren't compared.", "In a random 44 steps with a whole barrier, a harder search from another seed moved that by a mean 0.04 eV (3%), and lowered no highest saddle by over 0.05 eV, but in two it found only a barrier 0.3 or 0.5 eV (5 or 48%) higher. Of eight with a partial or stray path, it lowered one by 1.05 eV (75% of those barriers' mean). Of 11 with no barrier, it gave a saddle in one. ", "Energies are electronic ones, extrapolated to no smearing, with no zero-point, thermal or entropy terms and no spin–orbit coupling. They hold for this slab and coverage, and the slab's size wasn't varied for this case."], "doubts": ["The alloy is one random arrangement, with each layer half Ge and every dimer Si–Ge, whereas Ge gathers at a real face."], "reacting_bonds": {"mechanism_searched": "The reacting Si atom gains OH, and the Si atom from which it parts gains H.", "site_and_mechanism": "directly", "bonds_to_form": ["Si55–O82", "Si48–H83"], "bonds_to_break": ["O82–H83", "Si55–Si48"]}, "outcome": "One saddle was found on the path.", "values": [{"quantity": "barrier", "definition": "The energy of the saddle less that of the adsorbed complex. The path itself starts 0.10 eV above the latter, and no barrier between those two was calculated.", "eV": {"r²SCAN+rVV10": 1.56, "HSE06-D3(BJ)": 1.59, "rev-vdW-DF2": 1.51, "RPBE": 1.68, "ωB97M-V on a cluster": 1.61}, "agreement": "The slab's 3 methods with dispersion span 0.08 eV, or 5% of r²SCAN+rVV10's value.", "zero_point_term_to_add_eV": {"r²SCAN+rVV10": -0.05}}, {"quantity": "saddle's energy from the gas", "definition": "The energy of the saddle less that of the reactants apart. It's negative where the saddle lies below the gas's level.", "eV": {"r²SCAN+rVV10": 1.05, "HSE06-D3(BJ)": 1.12, "rev-vdW-DF2": 1.05, "RPBE": 1.54, "ωB97M-V on a cluster": 1.15}, "agreement": "The slab's 3 methods with dispersion agree on the sign, and span 0.07 eV, or 7% of r²SCAN+rVV10's value. RPBE, without dispersion, has the same sign as r²SCAN+rVV10.", "zero_point_term_to_add_eV": {"r²SCAN+rVV10": 0.03}}, {"quantity": "reverse barrier", "definition": "The energy of the saddle less that of the path's end.", "eV": {"r²SCAN+rVV10": 1.55, "HSE06-D3(BJ)": 1.43, "rev-vdW-DF2": 1.44, "RPBE": 1.47, "ωB97M-V on a cluster": 1.67}, "agreement": "The slab's 3 methods with dispersion span 0.12 eV, or 8% of r²SCAN+rVV10's value.", "zero_point_term_to_add_eV": {"r²SCAN+rVV10": 0.0}}, {"quantity": "adsorption energy", "definition": "The energy of the adsorbed complex less that of the reactants apart. It's negative where the gas binds, before it reacts. Only places near the reacting sites were searched.", "eV": {"r²SCAN+rVV10": -0.51, "HSE06-D3(BJ)": -0.48, "rev-vdW-DF2": -0.47, "RPBE": -0.14, "ωB97M-V on a cluster": -0.45}, "agreement": "The slab's 3 methods with dispersion agree on the sign, and span 0.04 eV, or 8% of r²SCAN+rVV10's value. RPBE, without dispersion, has the same sign as r²SCAN+rVV10.", "zero_point_term_to_add_eV": {"r²SCAN+rVV10": 0.08}}, {"quantity": "reaction energy", "definition": "The energy of the path's end less that of the reactants apart. It's negative where the step releases energy. The product is the minimum in which this path ends, and may not be the lowest.", "eV": {"r²SCAN+rVV10": -0.5, "HSE06-D3(BJ)": -0.31, "rev-vdW-DF2": -0.39, "RPBE": 0.06, "ωB97M-V on a cluster": -0.52}, "agreement": "The slab's 3 methods with dispersion agree on the sign, and span 0.19 eV, or 38% of r²SCAN+rVV10's value. RPBE, without dispersion, has the opposite sign to r²SCAN+rVV10.", "zero_point_term_to_add_eV": {"r²SCAN+rVV10": 0.02}}], "rate_constants": {"about": "log₁₀ of rates in s⁻¹ over one saddle at one site, by harmonic transition-state theory. Each takes its method's energies, and r²SCAN+rVV10's quantum vibrations of the atoms that the zero-point terms cover, with those under 50 cm⁻¹ raised to that. The spread is that of the methods with dispersion. It isn't the whole error, since tunnelling, other paths, anharmonic motion and the other atoms' entropy are left out. None is given where a barrier is too low for the theory, or from a molecule that the method binds by under 3kT. They haven't been checked against measurements, and aren't rates of growth or etching.", "tables": [{"of": "From the gas over the saddle. It's for a free site and an ideal gas at 1 Torr, and holds while adsorbed molecules mostly desorb again. None is given where they would mostly fill the site.", "rates": [{"celsius": 25, "log10_per_second": {"r²SCAN+rVV10": -15.9, "HSE06-D3(BJ)": -17.0, "rev-vdW-DF2": -15.8, "RPBE": -24.1, "ωB97M-V on a cluster": -17.6}, "spread_in_decades": 1.8}, {"celsius": 250, "log10_per_second": {"r²SCAN+rVV10": -8.3, "HSE06-D3(BJ)": -8.9, "rev-vdW-DF2": -8.3, "RPBE": -13.0, "ωB97M-V on a cluster": -9.3}, "spread_in_decades": 1.0}, {"celsius": 600, "log10_per_second": {"r²SCAN+rVV10": -4.1, "HSE06-D3(BJ)": -4.5, "rev-vdW-DF2": -4.1, "RPBE": -7.0, "ωB97M-V on a cluster": -4.7}, "spread_in_decades": 0.6}]}, {"of": "From the adsorbed complex over the saddle. The molecule can desorb instead, so this doesn't rank gases by how readily they react.", "rates": [{"celsius": 25, "log10_per_second": {"r²SCAN+rVV10": -13.9, "HSE06-D3(BJ)": -14.5, "rev-vdW-DF2": -13.2, "RPBE": null, "ωB97M-V on a cluster": -14.7}, "spread_in_decades": 1.5}, {"celsius": 250, "log10_per_second": {"r²SCAN+rVV10": -3.2, "HSE06-D3(BJ)": -3.5, "rev-vdW-DF2": -2.8, "RPBE": null, "ωB97M-V on a cluster": -3.6}, "spread_in_decades": 0.8}, {"celsius": 600, "log10_per_second": {"r²SCAN+rVV10": 2.5, "HSE06-D3(BJ)": 2.3, "rev-vdW-DF2": 2.8, "RPBE": null, "ωB97M-V on a cluster": 2.2}, "spread_in_decades": 0.6}]}, {"of": "Backwards from the path's end over the saddle.", "rates": [{"celsius": 25, "log10_per_second": {"r²SCAN+rVV10": -13.6, "HSE06-D3(BJ)": -11.7, "rev-vdW-DF2": -11.8, "RPBE": -12.4, "ωB97M-V on a cluster": -15.7}, "spread_in_decades": 4.0}, {"celsius": 250, "log10_per_second": {"r²SCAN+rVV10": -2.3, "HSE06-D3(BJ)": -1.2, "rev-vdW-DF2": -1.3, "RPBE": -1.6, "ωB97M-V on a cluster": -3.5}, "spread_in_decades": 2.3}, {"celsius": 600, "log10_per_second": {"r²SCAN+rVV10": 3.7, "HSE06-D3(BJ)": 4.4, "rev-vdW-DF2": 4.3, "RPBE": 4.1, "ωB97M-V on a cluster": 3.0}, "spread_in_decades": 1.4}]}]}, "notes": ["A separate search over sites and conformers found no product of this equation alone that lies more than 0.05 eV below this path's."], "states": {"about": "All of these are r²SCAN+rVV10's, unless a key names another method. An atom's number is its place in the cell, and a bonded neighbour is any atom within about 1.3 times the sum of the covalent radii, which at a saddle can be a mere contact. Energies count from the surface before the step, with any arriving gas far away. An imaginary wavenumber is from DFT's curvature along a direction that the optimiser's model gave, so its size is roughly a lower limit. Stiff vibrations are the harmonic ones above 1300 cm⁻¹, of the atoms around the reacting bonds alone. A slab's gap and edges are those of the whole thin slab at its k-points, surface states and underside included, so they aren't the material's own. Those points omit Γ, so they can overstate even the slab's gap, and serve only to compare states. Where a molecule has no bound empty level, its LUMO is a state of its box. The dipole is the whole cell's, and is positive where its positive end is on top. Bader's charges are left out where their basins were doubtful, and on a slab with covalent bonds between like atoms, where their signs can mislead. Hirshfeld's are on another scale, and are usually several times smaller. ", "in_order": [{"state": "the surface before the step", "is": "a minimum", "lengths_Å": {"Si55–Si48": 2.36}, "stiff_vibrations_per_cm": [2057, 2073, 3802], "bonded_neighbours_Å": {"Si48": "Si35 2.35, Si55 2.36, Si40 2.39, Ge56 2.41", "Si55": "O80 1.66, Si47 2.35, Si48 2.36, Ge54 2.47"}, "hirshfeld_charges_e": {"Si48": -0.01, "Si55": 0.17}, "gap_eV": {"r²SCAN+rVV10": 1.62, "HSE06-D3(BJ)": 2.01}, "band_edges_from_the_vacuum_eV": {"r²SCAN+rVV10": {"highest_filled": -4.98, "lowest_empty": -3.36}, "HSE06-D3(BJ)": {"highest_filled": -5.2, "lowest_empty": -3.19}}, "dipole_e_Å": 0.06}, {"state": "the arriving gas", "is": "a molecule of H₂O", "lengths_Å": {"O82–H83": 0.96}, "stiff_vibrations_per_cm": [1629, 3778, 3882], "bonded_neighbours_Å": {"O82": "H83 0.96, H84 0.96", "H83": "O82 0.96"}, "hirshfeld_charges_e": {"O82": -0.31, "H83": 0.15}, "homo_lumo_gap_eV": {"r²SCAN+rVV10": 7.19, "HSE06-D3(BJ)": 7.95}}, {"state": "the adsorbed complex", "is": "a minimum off the path, the lowest that was found with the gas whole, which may lie at another site", "energy_eV": -0.51, "lengths_Å": {"O82–H83": 0.96, "O82–H81": 1.75, "H84–H76": 2.05}, "stiff_vibrations_per_cm": [1591, 2083, 2095, 3423, 3704, 3816], "bonded_neighbours_Å": {"H76": "Ge52 1.56", "H81": "O80 0.98", "O82": "H83 0.96, H84 0.97", "H83": "O82 0.96", "H84": "O82 0.97"}, "hirshfeld_charges_e": {"H76": -0.06, "H81": 0.11, "O82": -0.23, "H83": 0.15, "H84": 0.13}, "gap_eV": {"r²SCAN+rVV10": 1.63, "HSE06-D3(BJ)": 2.03}, "dipole_e_Å": -0.13}, {"state": "the path's start", "is": "a minimum", "energy_eV": -0.41, "lengths_Å": {"Si55–O82": 3.7, "Si48–H83": 3.59, "O82–H83": 0.96, "Si55–Si48": 2.35}}, {"state": "the saddle", "is": "a saddle", "energy_eV": 1.05, "lengths_Å": {"Si55–O82": 1.83, "Si48–H83": 2.04, "O82–H83": 1.05, "Si55–Si48": 3.12}, "angles_deg": {"H83–O82–Si55": 96, "Si48–Si55–O82": 69, "O82–H83–Si48": 150, "Si55–Si48–H83": 45}, "imaginary_wavenumber_per_cm": 242, "stiff_vibrations_per_cm": [2022, 2049, 2254, 3676, 3819], "bonded_neighbours_Å": {"Si48": "Si35 2.35, Si40 2.38, Ge56 2.42", "Si55": "O80 1.68, O82 1.83, Si47 2.35, Ge54 2.44", "O82": "H84 0.97, H83 1.05, Si55 1.83", "H83": "O82 1.05"}, "hirshfeld_charges_e": {"Si48": -0.08, "Si55": 0.26, "O82": -0.14, "H83": 0.09}, "gap_eV": {"r²SCAN+rVV10": 1.49, "HSE06-D3(BJ)": 1.86}, "dipole_e_Å": 0.31}, {"state": "the path's end", "is": "a minimum", "energy_eV": -0.5, "lengths_Å": {"Si55–O82": 1.65, "Si48–H83": 1.49, "O82–H83": 2.31, "Si55–Si48": 3.62}, "stiff_vibrations_per_cm": [2056, 2104, 2154, 3797, 3806], "bonded_neighbours_Å": {"Si48": "H83 1.49, Si35 2.34, Si40 2.36, Ge56 2.40", "Si55": "O82 1.65, O80 1.66, Si47 2.42, Ge54 2.45", "O82": "H84 0.96, Si55 1.65", "H83": "Si48 1.49"}, "hirshfeld_charges_e": {"Si48": 0.06, "Si55": 0.31, "O82": -0.29, "H83": -0.08}, "gap_eV": {"r²SCAN+rVV10": 1.74, "HSE06-D3(BJ)": 2.14}, "dipole_e_Å": 0.09}]}, "structures": {"about": "Positions in Å of the reacting groups and the atoms that hold them, with the vacuum along +z. The minima and saddles are r²SCAN+rVV10's. The slab is periodic in its plane, so two bonded atoms may be printed a cell apart.", "the path's start": "Si35 2.76 -0.01 12.38; Si40 0.04 2.77 12.60; Si47 -1.29 -1.46 13.91; Si48 1.46 1.30 13.84; Ge54 2.27 -2.20 15.12; Si55 0.51 -0.48 15.06; Ge56 3.28 2.16 15.16; O80 0.13 0.06 16.61; O82 -0.06 2.87 16.52; H83 0.80 3.17 16.83; H84 -0.06 1.92 16.69", "the saddle": "Si35 2.71 -0.01 12.41; Si40 0.08 2.77 12.56; Si47 -1.32 -1.51 13.98; Si48 1.36 1.25 13.86; Ge54 2.39 -2.30 15.17; Si55 0.31 -1.11 15.62; Ge56 3.22 2.18 15.09; O80 -0.11 -1.83 17.08; O82 0.06 0.50 16.46; H83 0.53 1.09 15.72; H84 0.45 0.58 17.35", "the path's end": "Si35 2.76 -0.03 12.34; Si40 0.04 2.83 12.50; Si47 -1.27 -1.51 14.10; Si48 1.48 1.39 13.69; Ge54 2.37 -2.34 15.22; Si55 0.30 -1.22 15.91; Ge56 3.21 2.16 15.15; O80 -0.16 -2.15 17.20; O82 0.37 0.26 16.63; H83 0.50 0.48 14.34; H84 0.27 0.19 17.59"}, "run_times": ["relaxations with the learned potential PET-MAD and D3(BJ) (81 atoms): 44 s on 8 vCPUs (AMD EPYC).", "search for the step's paths with the learned potential PET-MAD and D3(BJ) (84 atoms): 2,032 s on 16 vCPUs (AMD EPYC).", "starts for a second search with the learned potential PET-MAD and D3(BJ) (84 atoms): 200 s on 8 vCPUs (AMD EPYC).", "searches for saddles and their ends with a learned potential, and not DFT (84 atoms): 170 s on one shared H100.", "single points on a second search's paths with the learned potential PET-MAD and D3(BJ) (84 atoms): 60 s on 4 vCPUs (AMD EPYC).", "search for the lowest product with the learned potential PET-MAD and D3(BJ) (84 atoms): 417 s on 16 vCPUs (AMD EPYC).", "first guesses at the step's saddles with the learned potential PET-MAD and D3(BJ) (84 atoms): 338 s on 16 vCPUs (AMD EPYC).", "relaxations with a learned potential, and not DFT (84 atoms): 43 s on one shared H100.", "checks of the proposed structures with the learned potential PET-MAD and D3(BJ) (84 atoms): 16 s on 8 vCPUs (Intel Xeon).", "single points of a molecule or a capped cluster in HSE06-D3(BJ), ωB97M-V, r²SCAN+rVV10, in a triple-zeta basis, in PySCF, 4 runs (26 to 29 atoms): 254 to 384 s each on 16 vCPUs (AMD EPYC, Intel Xeon).", "single points of a molecule or a capped cluster in HSE06-D3(BJ), ωB97M-V, r²SCAN+rVV10, in a triple-zeta basis, in PySCF (3 atoms): 12 s on 8 vCPUs (AMD EPYC)."]}